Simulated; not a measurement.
{"formula": "Mg2Mn3O8", "space_group": "R3m", "property": "effective masses", "method": {"name": "r²SCAN+U without spin–orbit coupling or phonons, as the bare bands' conductivity masses, averaged over each edge's carriers at 300 K", "program": "The DFT code and BoltzTraP2 26.3.1"}, "notes": ["A carrier's mass is the harmonic mean over directions.", "The distance to the next band is the least at one k-point, among the states within 0.1 eV of the edge.", "A density-of-states mass is that of one band with both spins which would hold as many carriers.", "The moments are held in their order, which a real crystal may have lost at 300 K. Another order, even of nearly the same energy, can halve or double a heavy mass.", "These masses can depend strongly on the U, and with the same U two codes differed by a quarter in one of our tests. Real carriers in such a crystal may hop as small polarons, which are left out.", "Coordinates of k are in the reciprocal axes of the conventional cell.", "The remaining notes are on the crystal's structure and ground state.", "In our tests on oxides, the gap in r²SCAN with a U missed measured ones by 0.5 eV on average, and was about as often too wide as too narrow.", "r²SCAN+U can choose the wrong magnetic order, or give one to a crystal that really has none."], "caution": "Some of these results are doubtful; see the notes after them.", "values": {"electron_mass_mₑ": 1.5, "electron_masses_by_direction_mₑ": {"in the ab plane": 1.5, "along c": 1.7}, "electron_density_of_states_mass_mₑ": 2.0, "effective_density_of_conduction_states_at_300_K_per_cm3": 6.9e+19, "conduction_bottom_at": "zone-boundary point k = (0, 0.5, 1)", "distance_to_the_next_conduction_band_of_its_spin_eV": 0.13, "distance_to_the_conduction_bottom_of_the_other_spin_eV": 0.6, "hole_mass_mₑ": 10, "hole_masses_by_direction_mₑ": {"in the ab plane": 8.7, "along c": 15}, "hole_density_of_states_mass_mₑ": 7.3, "effective_density_of_valence_states_at_300_K_per_cm3": 5e+20, "valence_top_at": "Γ", "distance_to_the_next_valence_band_of_its_spin_eV": 0.0, "distance_to_the_valence_top_of_the_other_spin_eV": 0.32}, "structure": {"cell": {"a": 5.761, "c": 14.565}, "sites": [["Mg", "3a", 0, 0, 0], ["Mg", "3a", 0, 0, 0.38], ["Mn", "9b", 0.1633, 0.8367, 0.8345], ["O", "3a", 0, 0, 0.2384], ["O", "3a", 0, 0, 0.7658], ["O", "9b", 0.1514, 0.8486, 0.0934], ["O", "9b", 0.1832, 0.8168, 0.5696]], "relaxed_in": "r²SCAN+U (U = 1.7 eV on Mn)", "starting_structure": "a calculated one from the Alexandria database"}, "ground_state": {"method": "r²SCAN+U", "program": "dft", "energy_above_hull_meV_per_atom": 62, "magnetic_order": "ferromagnetic", "kind_of_order_is_decided_in_this_method": false}, "notes_on_the_results": {"notes": ["Two bands of one spin meet at the valence top, to within 5 meV.", "The gap of these bands, 1.92 eV, is well under HSE06's, 3.21, but HSE06 can overstate the gaps of such compounds, so either may be the nearer.", "The remaining notes are on the crystal's structure and ground state.", "The crystal lies 62 meV per atom above another structure of this formula, one built by analogy with a form of Ca₂Pt₃O₈, in space group R-3m.", "The magnetic order is undecided, since the lowest states are too close to rank with confidence.", "The gap depends on the order: in r²SCAN+U and on the same k-points, another state, with opposed spins and no net moment, has a gap that is 0.24 eV wider."], "on_the_method": {"known_error": "We have no test on magnets or on bands as narrow as its holes', whose masses depend strongly on the functional and the U, and whose real carriers often hop as small polarons."}}, "run_times": {"this_property": ["r²SCAN+U single point with band energies, 5 runs (13 atoms, 400 k-points, spin-polarised): from 15 s (bands at 44 k-points) to 46 s (bands at 320 k-points) on 16 vCPUs (AMD EPYC), summing to 2.5 min.", "BoltzTraP2, band interpolation and Boltzmann transport (13 atoms, 6 bands, 408 irreducible k-points): 8 s on 4 vCPUs (AMD EPYC).", "Together these used 40 vCPU-minutes."]}}